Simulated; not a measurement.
{"formula": "CsTlThCl6", "space_group": "P-31c", "property": "band gap", "method": {"name": "HSE06, without phonons or spin–orbit coupling, but for the values that name the coupling", "program": "dft", "known_error": "In our tests on ten halides of Tl or Pb, HSE06 without spin–orbit coupling missed the measured gap by 0.3 eV on average, either way."}, "notes": ["The change that spin–orbit coupling makes to the gap is from HSE06 made self-consistent with it.", "In our tests on five halides of Tl or Pb, HSE06's gap with the coupling was 0.4 to 1.0 eV narrower than the measured one."], "structure": {"cell": {"a": 8.313, "c": 10.666}, "sites": [["Cs", "2c", "1/3", "2/3", 0.25], ["Tl", "2b", 0, 0, 0], ["Th", "2d", "2/3", "1/3", 0.25], ["Cl", "12i", 0.0738, 0.39, 0.6095]], "relaxed_in": "r²SCAN+rVV10", "starting_structure": "a calculated one from the Alexandria database"}, "values": {"band_gap_eV": 4.92, "gap_type": "direct", "valence_top_at": "Γ", "conduction_bottom_at": "Γ", "least_direct_gap_eV": 4.92, "band_gap_with_spin_orbit_eV": 4.73, "least_direct_gap_with_spin_orbit_eV": 4.73}, "ground_state": {"method": "r²SCAN+rVV10", "program": "dft", "energy_above_hull_meV_per_atom": 89, "band_gap_eV": 4.21, "band_gap_with_spin_orbit_eV": 4.02, "magnetic_order": "none"}, "run_times": {"this_property": ["HSE06 single point with band energies (18 atoms, 12 k-points, bands at 2 k-points): 35 s on 16 vCPUs (Intel Xeon).", "HSE06 single point (18 atoms, 2×2×2 k-mesh): 12 s on 16 vCPUs (Intel Xeon).", "HSE06+SOC single point (18 atoms, 2×2×2 k-mesh): 31 s on 16 vCPUs (AMD EPYC).", "Together these used 21 vCPU-minutes."]}}